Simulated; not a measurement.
{"formula": "InAlSb2", "space_group": "R3m", "property": "surface energy and band edges", "of": {"face": "(1 0 -1 1)", "terminations": ["In, with Sb at 1.45 Å beneath it as cut", "Sb, with Al at 1.42 Å beneath it as cut"]}, "method": {"name": "r²SCAN+rVV10 on a slab", "program": "dft"}, "notes": ["The cut breaks 6.0 In–Sb (2.78 to 2.82 Å) and 3.0 Al–Sb (2.71 Å) bonds per nm², for the two new faces together.", "The slab's two sides differ, so its energy and stress are their means, and any pair of numbers is in the order of the terminations.", "The slab is bare and stoichiometric. A learned potential (PET-OMat) chose its cut.", "The values leave out spin–orbit coupling.", "The remaining notes are on the crystal's structure and ground state.", "Without spin–orbit coupling, a narrow gap in r²SCAN+rVV10 of a compound of Sb, Te, Hg or Tl can be too wide as well as too narrow.", "With spin–orbit coupling a gap in r²SCAN+rVV10 is usually too narrow, so it needn't be nearer the real one than the gap without."], "caution": "Some of these results are doubtful; see the notes after them.", "structure": {"cell": {"a": 4.48, "c": 21.959}, "sites": [["In", "3a", 0, 0, 0], ["Al", "3a", 0, 0, 0.4989], ["Sb", "3a", 0, 0, 0.1285], ["Sb", "3a", 0, 0, 0.6199]], "relaxed_in": "r²SCAN+rVV10", "starting_structure": "a calculated one from the Alexandria database", "slab": {"atoms": 24, "thickness_A": 22.9, "surface_cell": {"a": 4.48, "b": 7.76, "gamma": 106.8}}}, "values": {"mean_surface_energy_J_per_m2": null, "ionisation_energy_eV": null, "electron_affinity_eV": null}, "ground_state": {"method": "r²SCAN+rVV10", "program": "dft", "energy_above_hull_meV_per_atom": 15, "magnetic_order": "none"}, "notes_on_the_results": {"notes": ["As cut, the slab has an electric field inside, from a polar cut or from charge that passes between its sides, and it wasn't relaxed. Another termination of this face needn't have one. Such a field tilts a slab's levels, and makes its energy depend on its thickness. So its figures are unreliable, and none is given as a value.", "The remaining notes are on the crystal's structure and ground state.", "The crystal lies 15 meV per atom above another structure of this formula, one from Alexandria in space group I-42d."], "on_the_method": {"known_error": "None applies, since it gives no value."}}, "run_times": {"this_property": ["The learned potential PET-OMat, first guess at the structure, which DFT may not use (4 atoms): 5 s on 4 vCPUs (AMD EPYC).", "The learned potential PET-OMat, screening and relaxations of candidate slabs, 5 runs (at most 128 atoms): from 26 s (1 face) to 2.4 min (12 faces) on 16 vCPUs, summing to 5.2 min.", "r²SCAN+rVV10 relaxation in a fixed cell, 4 runs (cell with vacuum): from 35 s (28 atoms, 9 k-points, 4 steps) to 59 s (40 atoms, 10 k-points, 6 steps) on 16 vCPUs (AMD EPYC), summing to 3.0 min.", "r²SCAN+rVV10 single point, 20 runs: from 18 s (28 atoms, 8 k-points, cell with vacuum) to 3.5 min (48 atoms, 49 k-points, cell with vacuum) on 16 vCPUs (AMD EPYC), summing to 19 min.", "r²SCAN+rVV10 single point, 7 runs: from 13 s (4 atoms, 256 k-points) to 75 s (4 atoms, 1,547 k-points) on 4 vCPUs (AMD EPYC), summing to 3.3 min.", "r²SCAN+rVV10 single point with band energies, 2 runs (40 atoms, cell with vacuum): 82 s (16 k-points, bands at 20 k-points) and 83 s (21 k-points, bands at 21 k-points) on 16 vCPUs (AMD EPYC).", "r²SCAN+rVV10 single point with band energies, 2 runs (4 atoms, bands at 1 k-point): 7 s (108 k-points) and 9 s (196 k-points) on 4 vCPUs (AMD EPYC).", "HSE06 single point (4 atoms, 108 k-points): 9 s on 16 vCPUs (AMD EPYC).", "HSE06 single point, 2 runs (28 atoms, cell with vacuum): 11 min (9 k-points) and 14 min (8 k-points) on 16 vCPUs (AMD EPYC).", "Together these used 15 vCPU-hours.", "These runs were for 7 cuts of its faces together."]}}